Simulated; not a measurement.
{"formula": "K2PbSnS4", "space_group": "Pmn2_1", "property": "relaxed structure and formation energy", "method": {"name": "r²SCAN+rVV10", "program": "dft"}, "notes": ["A learned potential took the relaxation's first steps, and DFT finished it. No distortion of lower symmetry was looked for, except any that an order of spins or orbitals brings, so the crystal may be unstable against one.", "The values with spin–orbit coupling rest on a further run, with no atom moved. All the others leave it out. In our tests on four compounds of Pb, formation energies lay 0.12 eV per atom below measured enthalpies on average without the coupling, and 0.03 below with it.", "The hull is built from a list of measured and predicted phases of these elements, in the same method. Most of those were relaxed by a learned potential and then loosely by DFT, which in a few left the potential's cell as it was.", "Without spin–orbit coupling, which lowers free atoms of Tl, Pb, Bi and Po, the cohesive energy is too high.", "A label such as S1 counts that element's sites, in the structure's order.", "The formation energy is relative to bcc K, fcc Pb, grey Sn and orthorhombic S₈.", "Our list of phases has no other structure of this formula, so none was compared.", "The gap in r²SCAN+rVV10 is typically 20 to 30% too narrow, by our tests.", "With spin–orbit coupling a gap in r²SCAN+rVV10 is usually too narrow, so it needn't be nearer the real one than the gap without."], "structure": {"cell": {"a": 9.837, "b": 8.35, "c": 6.303}, "sites": [["K", "4b", 0.2552, 0.1659, 0], ["Pb", "2a", 0, 0.3099, 0.4826], ["Sn", "2a", 0, 0.6453, 0.9379], ["S", "2a", 0, 0.3705, 0.0563], ["S", "2a", 0, 0.6153, 0.5526], ["S", "4b", 0.2039, 0.7913, 0.0095]], "relaxed_in": "r²SCAN+rVV10", "before_relaxation": {"source": "a calculated one from the Alexandria database", "space_group": "Pmn2_1", "cell": {"a": 9.839, "b": 8.608, "c": 6.493}, "sites": [["K", "4b", 0.2475, 0.1687, 0], ["Pb", "2a", 0, 0.3303, 0.481], ["Sn", "2a", 0, 0.6568, 0.943], ["S", "2a", 0, 0.3883, 0.0654], ["S", "2a", 0, 0.6289, 0.5661], ["S", "4b", 0.2081, 0.7965, 0.0126]]}}, "values": {"formation_energy_eV_per_atom": -0.92, "energy_above_hull_meV_per_atom": 74, "cohesive_energy_eV_per_atom": 3.51, "band_gap_eV": 2.39, "gap_is_direct": false, "least_direct_gap_eV": 2.57, "density_g_per_cm3": 3.41, "volume_Å3_per_atom": 32.36, "magnetic_order": "none", "formation_energy_with_spin_orbit_eV_per_atom": -0.894, "band_gap_with_spin_orbit_eV": 2.21, "least_direct_gap_with_spin_orbit_eV": 2.21, "dimensions_of_bonding": 3, "is_polar": true, "nearest_neighbours_Å": {"Sn–S": 2.39, "Pb–S": 2.59, "K–S": 3.04}, "neighbours": {"K": "5 S at 3.04 to 3.26 Å", "Pb": "4 S (1 at 2.59, 1 at 2.73 and 2 at 3.04 Å) [PbS₄, with angles of 89, 96, 105 and 147°]", "Sn": "4 S (2 at 2.39, 1 at 2.41 and 1 at 2.44 Å) [SnS₄ tetrahedron, angles 102 to 115°]", "S1": "1 Sn at 2.41 Å, 1 Pb at 2.73 Å and 2 K at 3.06 Å", "S2": "1 Sn at 2.44 Å, 1 Pb at 2.59 Å (Sn–S–Pb 106°) and 2 K at 3.04 Å", "S3": "1 Sn at 2.39 Å, 1 Pb at 3.04 Å and 3 K (1 at 3.14, 1 at 3.17 and 1 at 3.26 Å)"}, "shortest_distances_of_other_pairs_Å": {"K–Sn": 3.99}, "lowest_mixture_of_other_formulas": [{"formula": "K2SnS3", "space_group": "P-1", "share_of_atoms": 0.75, "formation_energy_eV_per_atom": -1.102, "structure_is_from": "the Materials Project"}, {"formula": "PbS", "space_group": "Fm-3m", "share_of_atoms": 0.25, "formation_energy_eV_per_atom": -0.671, "structure_is_from": "the Materials Project"}], "energy_above_that_mixture_meV_per_atom": 74}, "notes_on_the_results": {"notes": ["Through its 4 S, Pb shares corners with 4 Sn. Through its 4 S, Sn shares corners with 4 Pb. That count leaves out K.", "No moments survive from a start with parallel spins.", "The band gap is indirect, from a point near k = (0.48, 0.49, 0.06) to the zone-boundary point k = (0, 0.5, 0). The least direct gap lies at a point near k = (0.5, 0.22, 0.22). Here k is in the reciprocal axes of the conventional cell."], "on_the_method": {"known_error": "On compounds with a large volume per atom in our tests, it missed measured formation enthalpies by 0.06 eV per atom and volumes by 1.7% on average. Its competing phases and elements may have used any of our builds. Put on one zero, their energies agreed within 0.13 meV per atom in nine of ten, but about one magnetic run in fifty ended in another state."}}, "run_times": {"relaxation_and_ground_state": ["The learned potential PET-MAD, first guess at the structure, which DFT may not use (16 atoms): 13 s on 4 vCPUs (Intel Xeon).", "r²SCAN+rVV10 single point, 3 runs (16 atoms): from 23 s (12 k-points) to 47 s (72 k-points) on 4 vCPUs (Intel Xeon), summing to 1.7 min.", "r²SCAN+rVV10 relaxation (16 atoms, 24 k-points, 7 steps): 18 s on 16 vCPUs (Intel Xeon).", "r²SCAN+rVV10 single point with band energies, 6 runs (16 atoms, 24 k-points): from 14 s (bands at 22 k-points) to 28 s (bands at 27 k-points) on 16 vCPUs (Intel Xeon), summing to 1.8 min.", "r²SCAN+rVV10+SOC single point with band energies, 2 runs (16 atoms, 12 k-points): 26 s (with a search for the band edges over many further k-points) and 33 s (bands at 15 k-points) on 16 vCPUs (Intel Xeon).", "Together these used 57 vCPU-minutes."]}}